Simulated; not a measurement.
{"formula": "Ba2Sr6Pd", "space_group": "Fm-3m", "property": "phonon-limited electrical resistivity", "method": {"name": "An attempt at harmonic phonons and their coupling to each spin's electrons by linear response in PBEsol, without spin–orbit coupling", "program": "dft", "known_error": "It leaves out magnons and disorder of the spins, and in our tests it gave 0.24 to 0.79 times the measured resistivities of seven magnets that are ordered at 300 K, and Fe's current a polarisation of 21%, against 77% measured in a film (arXiv:2412.20531)."}, "notes": ["It's in PBEsol since we don't run r²SCAN's linear response on magnets."], "caution": "The crystal's structure or ground state is in some doubt; see the notes after the results.", "structure": {"cell": {"a": 12.393}, "sites": [["Ba", "8c", 0.25, 0.25, 0.25], ["Sr", "24e", 0.2448, 0, 0], ["Pd", "4a", 0, 0, 0]], "relaxed_in": "r²SCAN", "starting_structure": "a calculated one from the Alexandria database"}, "values": {"resistivity_300K_microohm_cm": null}, "ground_state": {"method": "r²SCAN", "program": "dft", "energy_above_hull_meV_per_atom": 4, "magnetic_order": "ferromagnetic", "kind_of_order_is_decided_in_this_method": false}, "notes_on_the_results": {"notes": ["No value is given. PBEsol loses its moments, so the response would be of another state than the ground state's. Either state may be the real one.", "The remaining notes are on the crystal's structure and ground state.", "The magnetic order is undecided, since no order with opposed spins was tried. DFT often gives a metal weak moments that the real one lacks, so this one's may not be real."]}, "run_times": {"this_property": ["PBEsol single point (9 atoms, 3×3×3 k-mesh, spin-polarised): 10 s on 4 vCPUs (Intel Xeon).", "PBEsol relaxation, 2 runs (9 atoms): 16 s (6×6×6 k-mesh, 2 steps) and 19 s (5×5×5 k-mesh, 5 steps) on 4 vCPUs (Intel Xeon).", "PBEsol relaxation (9 atoms, 6×6×6 k-mesh, spin-polarised, 2 steps): 11 s on 16 vCPUs (Intel Xeon).", "Together these used 5.9 vCPU-minutes."]}}